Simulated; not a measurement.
{"formula": "Cu2Cr3GeS8", "space_group": "R-3m", "property": "surface energy and work function", "of": {"face": "(0 0 0 1)", "termination": "half a plane of Ge, with Cu at 0.68 Å beneath it as cut"}, "method": {"name": "r²SCAN on a slab", "program": "dft", "known_error": "In our r²SCAN tests on four faces of Fe and Ni, work functions were 0.25 to 1.0 eV too low, and Fe's mean surface energy matched measurement; other magnets' are untested."}, "notes": ["The slab was started in the crystal's magnetic order, and no other was tried at the face.", "The surface stress is rough: in our test on one face of a metal, it went from 0.8 to 1.9 N/m with the mesh and the thickness.", "The moments are sizes, for each element's outermost atoms, however deep those lie. Each is within a sphere whose radius is about 0.4 of its atom's shortest bond, so a change in that bond at the face changes the value by that alone.", "The cut leaves half of one plane on each side, and a face that ends in a whole plane can have very different values.", "The cut breaks 7.1 Ge–S (2.42 Å) and 4.8 Cu–S (2.26 Å) bonds per nm², for the two new faces together.", "The slab is bare and stoichiometric. A learned potential (PET-OMat) chose its cut and starting positions, from which r²SCAN relaxed it. A reconstruction may have been missed, and no other thickness was tried.", "The remaining notes are on the crystal's structure and ground state.", "Without a U, r²SCAN can turn an insulating sulfide or selenide with moments into a metal, as r²SCAN did GaV₄S₈ in our tests, though most such metals had no gap in HSE06 either.", "r²SCAN can give a metal moments that are too large, or that the real one lacks, and can choose the wrong order."], "structure": {"cell": {"a": 6.971, "c": 17.23}, "sites": [["Cu", "6c", 0, 0, 0.3728], ["Cr", "9d", 0.5, 0, 0.5], ["Ge", "3a", 0, 0, 0], ["S", "6c", 0, 0, 0.2417], ["S", "18h", 0.1578, 0.8422, 0.0867]], "relaxed_in": "r²SCAN", "starting_structure": "a guess, made by putting other elements into another crystal's structure, and relaxing or resizing it with learned potentials", "slab": {"atoms": 56, "thickness_A": 11.5, "surface_cell": {"a": 6.97, "b": 12.07, "gamma": 90.0}}}, "values": {"surface_energy_J_per_m2": 0.67, "work_function_eV": 5.44, "tensile_surface_stress_averaged_over_directions_N_per_m": 0.0, "outer_atoms_move_out_from_slab_middle_A": {"Ge": 0.03}, "moment_within_spheres_of_topmost_atoms_μB": {"Cr": 2.6}, "their_moment_within_spheres_in_the_crystal_μB": {"Cr": 2.68}}, "ground_state": {"method": "r²SCAN", "program": "dft", "energy_above_hull_meV_per_atom": 0, "magnetic_order": "antiferromagnetic"}, "notes_on_the_results": {"notes": ["Another cut of this face gives 0.66 J/m², as the mean of its two sides."]}, "run_times": {"this_property": ["The learned potential PET-OMat, first guess at the structure, which DFT may not use (28 atoms): 11 s on 4 vCPUs (AMD EPYC).", "The learned potential PET-OMat, screening and relaxations of candidate slabs, 4 runs: from 78 s (at most 96 atoms, 1 face) to 5.7 min (at most 96 atoms, 7 faces) on 16 vCPUs, summing to 10 min.", "r²SCAN relaxation in a fixed cell, 6 runs (spin-polarised, cell with vacuum): from 51 s (28 atoms, 36 k-points, 5 steps) to 12 min (84 atoms, 18 k-points, 6 steps) on 16 vCPUs, summing to 28 min.", "r²SCAN single point, 10 runs (spin-polarised): from 22 s (28 atoms, 64 k-points, cell with vacuum) to 9.6 min (84 atoms, 32 k-points, cell with vacuum) on 16 vCPUs, summing to 38 min.", "Together these used 20 vCPU-hours.", "These runs were for 6 cuts of its faces together."]}}